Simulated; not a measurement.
{"formula": "TiCuZn", "space_group": "P4/nmm", "property": "orbital make-up of the electronic states", "method": {"name": "r²SCAN, with Löwdin's projections of the states", "program": "our DFT code", "known_error": "In our tests on 61 crystals, our DFT code and VASP agreed within 0.05 eV on a centre and 1 point on a share nine times in ten, but another choice of orbitals often changes a share by 10 to 60% of itself, and typically moves a centre by 0.1 eV, or by 0.3 for an early metal's d and 0.7 for a metal's p."}, "notes": ["Our DFT code projects the states on free atoms' orbitals, made orthogonal by Löwdin's method, and our own script averages over energy, so counts and shares are approximate.", "A shell's centre is the mean energy of the middle 80% of its filled states, over all its element's atoms, and its marks are the means around their 10% and 90% points. Its count includes its share of the bonds, so a formally empty shell has one too.", "In our tests against measurement (in arXiv:1505.05245 and arXiv:2007.11150), r²SCAN put the d states of Zn and Cd 1.6 to 3.2 eV too high.", "Energies are from the Fermi level, and states are counted down to −12 eV, or −17 for Ti 3d and Zn 3d. A shell may have gaps between its marks, so its centre is a mean and needn't be a level. Weight in a distant band can pull a mark far out, and the centre too.", "Densities of states are of both spins, and are converged to about 5%, except beside narrow peaks and in dips. Those at the Fermi level are averaged over about 0.1 eV, so beside a steep edge they take in its tail."], "caution": "Some of these results are doubtful; see the notes after them.", "values": {"filled_shells": {"Ti 3d": {"electrons_per_atom": 3.0, "centre_eV": -1.47, "lower_mark_eV": -3.7, "upper_mark_eV": -0.5}, "Cu 3d": {"electrons_per_atom": 9.7, "centre_eV": -3.49, "lower_mark_eV": -4.3, "upper_mark_eV": -2.6}, "Zn 3d": {"electrons_per_atom": 10.0, "centre_eV": -7.69, "lower_mark_eV": -8.2, "upper_mark_eV": -7.2}}, "states_at_the_fermi_level_per_eV_per_atom": 0.29, "mean_states_per_eV_per_atom_in_ranges_from_the_fermi_level": {"−1.5 to 0 eV": 0.71, "−0.3 to 0 eV": 0.31, "0 to 0.3 eV": 0.3, "0 to 1.5 eV": 0.75}, "shares_at_the_fermi_level_percent": {"Ti 3d": 46, "Cu 3d": 7, "Zn 3d": 1, "the rest": 47}, "states_at_the_fermi_level_per_eV_per_atom_of_its_element": {"Ti 3d": 0.4, "Cu 3d": 0.06, "Zn 3d": 0.005}}, "structure": {"origin_choice": 2, "cell": {"a": 2.956, "c": 9.668}, "sites": [["Ti", "2c", 0.25, 0.25, 0.0959], ["Cu", "2c", 0.25, 0.25, 0.7317], ["Zn", "2c", 0.25, 0.25, 0.4141]], "relaxed_in": "r²SCAN", "starting_structure": "a calculated one from the Alexandria database"}, "ground_state": {"method": "r²SCAN", "program": "our DFT code", "energy_above_hull_meV_per_atom": 85, "magnetic_order": "none"}, "notes_on_the_results": {"notes": ["Within 1.5 eV of the Fermi level the density of states, per eV and atom and averaged over about 0.1 eV, is highest (1.58) at +1.25 eV. Within 1.5 eV of the Fermi level it is lowest (0.29) at the Fermi level.", "The rest of the states lies in shells that aren't named, such as most elements' outer s, or in no orbital, as between the atoms. At the Fermi level it is so large that the named shells are a poor description. Most metals' empty p shells aren't projected on, so their neighbours' counts and shares take in part of that weight.", "The remaining notes are on the crystal's structure and ground state.", "Another structure of this formula, one from Alexandria in space group P-6m2, lies 31 meV per atom below the crystal."]}, "run_times": {"this_property": ["Our DFT code, r²SCAN single point with density of states (6 atoms, 576 k-points, 3,388-point k-mesh for the density of states): 56 s on 4 vCPUs (Intel Xeon)."]}}